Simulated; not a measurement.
{"formula": "GaAlF4", "space_group": "C2/m", "property": "Bader charges", "method": {"name": "r²SCAN+rVV10, with Bader's analysis of the density", "program": "our DFT code", "known_error": "In our tests on over 100 crystals, our DFT code's and VASP's mean charges of an element differed by 0.01 e in the median, and by about 0.3 e at most, in perchlorates, where our DFT code's match a calculation with all the electrons."}, "notes": ["A Bader charge is not an oxidation state: in a salt it's usually smaller, and in an alloy it also counts how the atoms share the space.", "Our own script averages the atoms' charges, and gives any maximum of the density on a bond between two like atoms of a non-metal or metalloid to those atoms.", "The remaining notes are on the crystal's structure and ground state.", "The gap of a halide in r²SCAN+rVV10 is typically 25 to 35% too narrow, by our tests."], "caution": "The crystal's structure or ground state is in some doubt; see the notes after the results.", "structure": {"cell": {"a": 7.101, "b": 6.999, "c": 6.988, "beta": 115.87}, "sites": [["Ga", "4i", 0.2404, 0, 0.4446], ["Al", "4e", 0.25, 0.25, 0], ["F", "4g", 0, 0.2977, 0], ["F", "4i", 0.1719, 0, 0.9305], ["F", "8j", 0.1432, 0.3085, 0.725]], "relaxed_in": "r²SCAN+rVV10", "starting_structure": "a calculated one from the Alexandria database"}, "values": {"mean_charges_e": {"Ga": 0.89, "Al": 2.65, "F": -0.88}, "mean_basin_volumes_Å3": {"Ga": 22.3, "Al": 3.0, "F": 13.2}}, "ground_state": {"method": "r²SCAN+rVV10", "program": "our DFT code", "energy_above_hull_meV_per_atom": 136, "magnetic_order": "none"}, "notes_on_the_results": {"notes": ["The remaining notes are on the crystal's structure and ground state.", "Another structure of this formula, one built by analogy with a form of TlAlF₄, in space group C2/c, lies 11 meV per atom below the crystal."]}, "run_times": {"this_property": ["Our DFT code, r²SCAN+rVV10 single point with Bader charges (12 atoms, 256 k-points): 6 s on 16 vCPUs (AMD EPYC)."]}}